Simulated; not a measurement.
{"formula": "C4H4O2", "space_group": "P-1", "property": "band gap", "method": {"name": "HSE06, without phonons or spin–orbit coupling, but for the values that name the coupling", "program": "dft", "known_error": "In our tests on crystals of molecules or rare-gas atoms, HSE06's gap was 2 to 4.6 eV narrower than our G₀W₀'s and 3.8 narrower than one measured band gap, though 0.3 above one edge of absorption."}, "notes": ["HSE06's band edges were sought on its k-mesh, at points where the ground state's bands lie at or near their edges, and where its own levels pointed to a narrower gap. So a place that symmetry doesn't fix is usually taken from those bands, and is only rough.", "Coordinates of k are in the reciprocal axes of the conventional cell."], "caution": "The crystal's structure or ground state is in some doubt; see the notes after the results.", "values": {"band_gap_eV": 5.15, "gap_type": "indirect", "valence_top_at": "zone-boundary point k = (0.5, 0, −0.5)", "conduction_bottom_at": "near k = (0.1, −0.33, 0.5)", "least_direct_gap_eV": 5.29, "least_direct_gap_at": "near k = (0.1, −0.39, 0.39)", "band_gap_with_spin_orbit_eV": 5.15}, "structure": {"cell": {"a": 4.863, "b": 6.68, "c": 6.885, "alpha": 112.47, "beta": 97.81, "gamma": 105.69}, "sites": [["C", "2i", 0.0938, 0.4402, 0.2383], ["C", "2i", 0.1912, 0.7428, 0.8568], ["C", "2i", 0.3324, 0.5948, 0.3151], ["C", "2i", 0.3831, 0.2277, 0.6017], ["H", "2i", 0.0427, 0.0943, 0.6833], ["H", "2i", 0.1796, 0.8966, 0.9857], ["H", "2i", 0.2756, 0.7885, 0.7346], ["H", "2i", 0.3508, 0.6871, 0.9312], ["O", "2i", 0.2478, 0.2186, 0.7525], ["O", "2i", 0.2754, 0.0955, 0.405]], "relaxed_in": "r²SCAN+rVV10", "starting_structure": "a measured one from the Crystallography Open Database"}, "ground_state": {"method": "r²SCAN+rVV10", "program": "dft", "energy_above_hull_meV_per_atom": 358, "band_gap_eV": 4.1, "magnetic_order": "none"}, "notes_on_the_results": {"notes": ["Spin–orbit coupling doesn't change the gap in r²SCAN on this structure, and so is taken not to change HSE06's.", "The remaining notes are on the crystal's structure and ground state.", "Its volume ends 9% smaller than in the measured structure from which it began. The calculation leaves out thermal and zero-point expansion.", "Another structure of this formula, in space group P2_12_12_1, made of separate C₆H₆O₃ molecules, lies 154 meV per atom below the crystal."]}, "run_times": {"this_property": ["HSE06 single point with band energies (20 atoms, 36 k-points, bands at 9 k-points): 15 s on 16 vCPUs (AMD EPYC).", "r²SCAN single point (20 atoms, 60 k-points): 8 s on 4 vCPUs (AMD EPYC).", "r²SCAN single point (20 atoms, 210 k-points): 8 s on 16 vCPUs (AMD EPYC).", "r²SCAN single point with band energies, 2 runs (20 atoms, 60 k-points): 6 s (bands at 180 k-points) and 6 s (bands at 61 k-points) on 16 vCPUs (AMD EPYC).", "r²SCAN+SOC single point with band energies (20 atoms, 60 k-points, with a search for the band edges over many further k-points): 8 s on 16 vCPUs (AMD EPYC).", "Together these used 12 vCPU-minutes.", "Of these, the runs added for a study of the band edges with spin–orbit coupling (methods run: r²SCAN, r²SCAN+SOC) used 8.0 vCPU-minutes.", "A calculation may also rest on runs that weren't added for it."]}}